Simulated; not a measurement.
{"formula": "Ca2Pd4P3", "space_group": "I-4m2", "property": "orbital make-up of the electronic states", "method": {"name": "r²SCAN, with Löwdin's projections of the states", "program": "our DFT code", "known_error": "In our tests on 61 crystals, our DFT code and VASP agreed within 0.05 eV on a centre and 1 point on a share nine times in ten, but another choice of orbitals often changes a share by 10 to 60% of itself, and typically moves a centre by 0.1 eV, or by 0.3 for an early metal's d and 0.7 for a metal's p."}, "notes": ["Our DFT code projects the states on free atoms' orbitals, made orthogonal by Löwdin's method, and our own script averages over energy, so counts and shares are approximate.", "A shell's centre is the mean energy of the middle 80% of its filled states, over all its element's atoms, and its marks are the means around their 10% and 90% points. Its count includes its share of the bonds, so a formally empty shell has one too.", "Energies are from the Fermi level, and states are counted down to −12 eV, or −17 for P 3p. A shell may have gaps between its marks, so its centre is a mean and needn't be a level. Weight in a distant band can pull a mark far out, and the centre too.", "Densities of states are of both spins, and are converged to about 5%, except beside narrow peaks and in dips. Those at the Fermi level are averaged over about 0.1 eV, so beside a steep edge they take in its tail.", "The rest of the states lies in shells that aren't named, such as most elements' outer s, or in no orbital, as between the atoms. Most metals' empty p shells aren't projected on, so their neighbours' counts and shares take in part of that weight.", "The empty d shell of Ca is projected on for the shares, and not for the counts.", "The d shell of Ca is wide enough to take in part of the neighbours' states, so its weight at the Fermi level can be too high."], "structure": {"cell": {"a": 4.125, "c": 18.949}, "sites": [["Ca", "4e", 0, 0, 0.1282], ["Pd", "4e", 0, 0, 0.303], ["Pd", "4f", 0, 0.5, 0.4993], ["P", "2c", 0, 0.5, 0.25], ["P", "4e", 0, 0, 0.4263]], "relaxed_in": "r²SCAN", "starting_structure": "a calculated one, made by putting other elements into a structure from the Materials Project or the Crystallography Open Database and relaxing it with the learned potential PET-OMat"}, "values": {"filled_shells": {"Pd 4d": {"electrons_per_atom": 9.3, "centre_eV": -3.42, "lower_mark_eV": -5.5, "upper_mark_eV": -1.6}, "P 3p": {"electrons_per_atom": 4.0, "centre_eV": -3.83, "lower_mark_eV": -6.2, "upper_mark_eV": -0.7}}, "states_at_the_fermi_level_per_eV_per_atom": 0.34, "mean_states_per_eV_per_atom_in_ranges_from_the_fermi_level": {"−1.5 to 0 eV": 0.52, "−0.3 to 0 eV": 0.57, "0 to 0.3 eV": 0.29, "0 to 1.5 eV": 0.23}, "shares_at_the_fermi_level_percent": {"Pd 4d": 39, "P 3p": 39, "Ca 3d": 11, "the rest": 10}, "states_at_the_fermi_level_per_eV_per_atom_of_its_element": {"Ca 3d": 0.17, "Pd 4d": 0.3, "P 3p": 0.4}}, "ground_state": {"method": "r²SCAN", "program": "our DFT code", "energy_above_hull_meV_per_atom": 0, "magnetic_order": "none"}, "notes_on_the_results": {"notes": ["Within 1.5 eV of the Fermi level the density of states, per eV and atom and averaged over about 0.1 eV, is highest (0.78) at −0.90 eV. It stays above half of that from −1.43 to −0.68 eV. Within 1.5 eV of the Fermi level it is lowest (0.16) at +0.75 eV."]}, "run_times": {"this_property": ["Our DFT code, r²SCAN single point with density of states, 2 runs (9 atoms, 9×9×9 k-mesh, 16×16×16 k-mesh for the density of states): 42 to 43 s each on 16 vCPUs (AMD EPYC).", "Of these, the runs added for the analysis of the shells (methods run: r²SCAN) used 11 vCPU-minutes.", "Of these, the runs added for the analysis of the Fermi level (methods run: r²SCAN) used 11 vCPU-minutes.", "A calculation may also rest on runs that weren't added for it."]}}